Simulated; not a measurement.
{"material": "Pbam PbZrO₃(001), distorted by relaxation, on Fm-3m Cu(100)", "what": "A dielectric film's permittivity, and the inverse capacitance of its ideal interface, calculated in r²SCAN+rVV10", "check_against_measurements": "The interface capacitance from this method failed its check against measurements, so it is only an ideal, abrupt interface's and shouldn't be taken for a real device's. On six measured capacitors it did worse than guessing, being about 60 m²/F too low for two of amorphous Al₂O₃, for which sapphire stood in, and from 7 too low to 9 too high for the others. The permittivities were far better than guessing, but also missed the bars that were set beforehand: the static one through a few crystals with soft modes, and the electronic one narrowly.", "cell": {"method": "Both lattices are from r²SCAN+rVV10 in VASP, and the electrode is strained to fit the film. This is the pair's smallest fit, whose faces needn't be those that would grow. The learned potential PET-MAD, with D3's dispersion, relaxed 30 placings and chose the endings and how the two lie. r²SCAN+rVV10 in our DFT code then relaxed the stack to 0.01 eV/Å, within any symmetry that it nearly had, and with the electrode's last 3 Å held where that potential left it. The DFT runs have no spin. It wasn't searched for unstable modes, and nothing tests whether the two would react.", "film": {"bulk_lattice_lengths_A": [5.88, 11.804, 8.193], "atoms": 120, "thickness_between_outer_atoms_A": 22.9, "plane_at_the_interface_before_relaxing": "4 Zr and 4 O"}, "electrode": {"bulk_lattice_lengths_A": [3.569, 3.569, 3.569], "atoms": 60, "thickness_between_outer_atoms_A": 8.3, "plane_at_the_interface_before_relaxing": "10 Cu", "strain_in_the_plane": "+4.6% and +4.2%"}, "shortest_distance_across": "2.00 Å, from the electrode's Cu to the film's O"}, "warnings": ["Some of these results are doubtful; see the notes after them."], "definitions": "The permittivity is along the film's normal. For a film of thickness t, 1/C per area is t/(ε ε₀) plus this one interface's inverse capacitance, and a capacitor's other interface adds its own. t counts from where the film would begin if all its atoms had the density of its middle, and each Å by which that plane is moved into the film adds 11.29/ε m²/F. A negative value only means that the film acts thinner than t. The added oxide thickness is the same quantity in Å of SiO₂. The electrode's imperfect screening is included. A small part of that, the Fermi level's rise within its bands, was worked out from its levels outside the program. Here t counts from 0.82 Å above the electrode's highest atom. Our DFT code's own output counts t from the input's dielectric_boundary, midway between the two sides, and lacks that small part, so it prints another value.", "with_relaxed_ions": {"method": "r²SCAN+rVV10, on 5×2 k-points with 0.15 eV of Gaussian smearing. A charged sheet over the film draws in 3×10¹² electrons per cm², and the values come from a straight line through the potential's change in the film. The ions relax in its field, at 0 K, with the film free along its normal and in shear but clamped in its plane. Constant forces cancel those that the first relaxation left.", "program": "Our DFT code (PAW, 500 eV)", "known_error": "The permittivity was a median of 4% from measurements at room temperature, on 39 crystals, but four of the five measured above 30 came out 18 to 110% too high. The inverse capacitance failed its check, and in trials on about 40 stacks a thicker film, a tighter relaxation or an electrode's finer k-mesh moved it by up to 0.8 m²/F, but for one that then fell into another structure.", "warnings": ["Some of these results are doubtful; see the notes after them."], "errors_from_the_lines_bend_and_any_leak_alone": {"permittivity": 30.0, "inverse_capacitance_m2_per_F": 0.6}, "static_permittivity": 89.0, "inverse_interface_capacitance_m2_per_F": -0.3, "added_oxide_thickness_A": -0.1, "notes_on_the_results": {"warnings": ["The gate stack's results may be inaccurate because the permittivity varies by 38.7% near the middle of the film. Use a thicker film of one material.", "So high a permittivity rests on a soft mode, and is very sensitive to the lattice and the temperature."]}}, "with_frozen_ions": {"method": "r²SCAN+rVV10, on 5×2 k-points with 0.15 eV of Gaussian smearing. A charged sheet over the film draws in 3×10¹² electrons per cm², and the values come from a straight line through the potential's change in the film. The ions are frozen.", "program": "Our DFT code (PAW, 500 eV)", "known_error": "The permittivity was 5% too high on average, against 36 measured crystals. This inverse capacitance wasn't compared with measurements. A k-mesh twice as fine moved it by up to 0.3 m²/F on ten electrodes. VASP repeated it within 0.5 on five of the six stacks that had a value in both codes.", "errors_from_the_lines_bend_and_any_leak_alone": {"permittivity": 0.05, "inverse_capacitance_m2_per_F": 0.2}, "electronic_permittivity": 5.73, "inverse_interface_capacitance_m2_per_F": -1.2, "added_oxide_thickness_A": -0.4}, "bulk_crystal": {"method": "The dielectric response of the film's bulk crystal in r²SCAN+rVV10, along the film's normal, at 0 K and in a fixed cell", "program": "our DFT code", "known_error": "Against measurements, the electronic value was 5% too high on average (41 crystals). The static one was a median of 5% off (43), but up to 60% too high where a mode is soft, and over three times too high in rutile.", "warnings": ["Some of these results are doubtful; see the notes after them."], "pressure_at_this_lattice_GPa": -0.1, "static_permittivity": 89.1, "electronic_permittivity": 5.72, "notes_on_the_results": {"warnings": ["The static dielectric tensor may be off by 0.3% because a polar mode is soft. Rerun with .accuracy('high') and without any SCF tolerance, then compare the two tensors."]}}, "structure": {"about": "As relaxed above. The first 120 atoms are the film's.", "cell_in_the_plane_A": [[5.88, 0.0], [0.0, 11.804]], "symbols": "Pb Pb Pb Pb O O O O O O O O Zr Zr Zr Zr O O O O Pb Pb Pb Pb O O O O O O O O Zr Zr Zr Zr O O O O Pb Pb Pb Pb O O O O O O O O Zr Zr Zr Zr O O O O Pb Pb Pb Pb O O O O O O O O Zr Zr Zr Zr O O O O Pb Pb Pb Pb O O O O O O O O Zr Zr Zr Zr O O O O Pb Pb Pb Pb O O O O O O O O Zr Zr Zr Zr O O O O Cu Cu Cu Cu Cu Cu Cu Cu Cu Cu Cu Cu Cu Cu Cu Cu Cu Cu Cu Cu Cu Cu Cu Cu Cu Cu Cu Cu Cu Cu Cu Cu Cu Cu Cu Cu Cu Cu Cu Cu Cu Cu Cu Cu Cu Cu Cu Cu Cu Cu Cu Cu Cu Cu Cu Cu Cu Cu Cu Cu", "positions_A": "0.84 1.60 39.19; 4.79 10.07 38.86; 3.78 4.33 39.19; 1.85 7.67 38.86; 1.24 9.87 38.90; 4.62 2.27 38.73; 4.18 7.86 38.90; 1.68 3.66 38.73; 0.31 0.34 37.30; 3.25 5.60 37.30; 0.30 6.14 37.08; 3.24 11.60 37.08; 4.51 7.30 36.95; 1.45 4.43 36.80; 4.39 1.50 36.80; 1.57 10.44 36.95; 5.49 9.20 36.81; 0.05 3.03 36.30; 2.99 2.90 36.30; 2.55 8.54 36.81; 1.27 1.59 34.79; 4.63 10.28 34.82; 4.21 4.34 34.79; 1.69 7.45 34.82; 1.18 10.51 34.88; 4.73 0.99 34.81; 4.12 7.22 34.88; 1.79 4.94 34.81; 0.11 2.92 33.12; 5.64 9.07 32.92; 2.69 8.67 32.92; 3.05 3.01 33.12; 1.44 4.46 32.78; 4.47 7.38 32.79; 1.53 10.36 32.78; 4.38 1.47 32.78; 0.07 5.99 32.61; 3.01 -0.06 32.61; 0.07 0.05 32.40; 3.01 5.88 32.40; 1.19 1.46 30.65; 4.71 10.33 30.81; 4.13 4.47 30.65; 1.77 7.41 30.81; 1.34 9.98 30.72; 4.57 1.86 30.75; 4.28 7.76 30.72; 1.63 4.07 30.75; -0.01 0.00 29.07; 2.93 5.93 29.07; -0.04 5.87 28.84; 2.90 0.06 28.84; 4.46 7.38 28.68; 1.43 4.46 28.69; 4.37 1.48 28.70; 1.52 10.35 28.68; 5.73 8.97 28.37; 0.25 2.79 28.50; 3.19 3.14 28.50; 2.79 8.76 28.37; 1.24 1.52 26.64; 4.67 10.28 26.63; 4.17 4.42 26.64; 1.72 7.46 26.64; 1.17 10.75 26.64; 4.72 1.20 26.64; 4.11 6.98 26.64; 1.78 4.73 26.63; 0.25 2.78 24.77; 5.75 8.96 24.91; 2.81 8.78 24.91; 3.19 3.15 24.77; 1.42 4.46 24.58; 4.46 7.39 24.59; 1.52 10.34 24.59; 4.36 1.47 24.59; -0.06 5.85 24.43; 2.88 0.08 24.43; -0.01 0.00 24.20; 2.93 5.93 24.20; 1.20 1.44 22.64; 4.71 10.34 22.39; 4.14 4.49 22.65; 1.76 7.40 22.39; 1.35 9.99 22.55; 4.56 1.85 22.53; 4.30 7.75 22.56; 1.62 4.08 22.52; 0.10 0.09 20.82; 3.04 5.84 20.82; 0.14 6.03 20.59; 3.07 11.71 20.60; 4.48 7.40 20.50; 1.44 4.43 20.50; 4.38 1.50 20.51; 1.55 10.33 20.48; 5.64 9.10 20.36; 0.06 2.95 20.13; 3.00 2.98 20.12; 2.70 8.64 20.37; 1.32 1.52 18.46; 4.62 10.39 18.31; 4.26 4.40 18.43; 1.65 7.31 18.30; 1.26 10.53 18.39; 4.65 1.12 18.44; 4.21 7.20 18.43; 1.71 4.81 18.40; 0.29 2.70 16.59; 0.26 8.59 16.42; 3.21 9.13 16.41; 3.24 3.22 16.57; 1.45 4.44 16.40; 4.44 7.37 16.43; 1.52 10.36 16.36; 4.40 1.46 16.45; 5.59 5.63 16.35; 2.66 0.32 16.34; 5.57 11.50 16.27; 2.64 6.25 16.28; 2.07 2.66 6.00; 0.30 2.07 7.60; 2.05 2.67 9.27; 0.27 2.10 10.89; 2.12 2.53 12.57; 0.33 2.26 14.33; 3.24 5.02 6.00; 1.48 4.43 7.60; 3.24 5.01 9.28; 1.49 4.43 10.99; 3.38 5.07 12.56; 1.50 4.42 13.78; 5.59 3.84 6.00; 3.83 3.25 7.60; 5.60 3.86 9.27; 3.81 3.22 10.90; 5.48 3.80 12.56; 3.68 3.30 14.34; 2.07 8.56 6.00; 0.30 7.97 7.60; 2.05 8.56 9.28; 0.26 7.99 10.90; 2.11 8.43 12.55; 0.37 8.18 14.34; 4.42 7.38 6.00; 2.65 6.79 7.60; 4.42 7.38 9.25; 2.69 6.77 10.91; 4.43 7.38 12.77; 2.58 6.63 14.31; 0.89 6.20 6.00; 5.01 5.61 7.60; 0.91 6.20 9.28; 5.03 5.65 10.90; 0.84 6.32 12.56; 5.19 5.52 14.34; 3.24 10.93 6.00; 1.48 10.34 7.60; 3.24 10.91 9.28; 1.48 10.33 10.98; 3.38 10.98 12.56; 1.48 10.34 13.73; 5.59 9.74 6.00; 3.83 9.16 7.60; 5.60 9.76 9.28; 3.80 9.12 10.90; 5.45 9.69 12.55; 3.64 9.21 14.34; 4.42 1.48 6.00; 2.65 0.89 7.60; 4.42 1.48 9.24; 2.69 0.88 10.90; 4.42 1.49 12.76; 2.56 0.74 14.33; 0.89 0.30 6.00; 5.01 11.52 7.60; 0.91 0.30 9.28; 5.03 11.55 10.90; 0.85 0.44 12.54; 5.19 11.46 14.30"}, "notes_on_the_results": {"warnings": ["In the film's middle, bonds have changed by 0.05 Å rms and the spacing by +0.0%. So it is no longer quite the named crystal."]}, "run_times": ["structure search with the learned potential PET-MAD and D3 (180 atoms): 561 s on 16 vCPUs (AMD EPYC).", "r²SCAN+rVV10 relaxation of the stack in our DFT code (180 atoms): 748 s on 32 vCPUs (AMD EPYC).", "r²SCAN+rVV10 gating of the stack with frozen ions in our DFT code (180 atoms): 1,059 s on 32 vCPUs (AMD EPYC).", "r²SCAN+rVV10 gating of the stack with relaxed ions in our DFT code (180 atoms): 4,989 s on 60 vCPUs (Intel Xeon).", "r²SCAN+rVV10 dielectric response of the bulk crystal in our DFT code (40 atoms): 310 s on 32 vCPUs (AMD EPYC)."]}